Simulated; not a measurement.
{"material": "amorphous Nb₂O₅", "defect": "interstitial H", "method": "These results are calculated by density functional theory, in the hybrid HSE06 unless a key names another functional. The film is modelled by 6 periodic cells, with no surface, which were chosen from 8 for a low energy and a wide gap. First the learned potential PET-MAD-S 1.6 quenched them from the melt at about 60 K/ps, with springs to keep hot anions from pairing. r²SCAN then aged each by keeping whichever of over 100 local disturbances lowered it, and r²SCAN+rVV10 relaxed it to zero stress. Plain r²SCAN then relaxed its atoms once more. Each site is a random hollow of a cell. The film only relaxes about the defect, and isn't melted or annealed with it, so an impurity that was there during growth may be bonded otherwise. The search can move the defect by a bond or more, and to another place at each charge. Our plane-wave PAW DFT code relaxed each charge at fixed volume and spin, first in r²SCAN (500 eV) from distorted starts and from the neighbouring charges' structures, and then in HSE06 (450 eV) from the best of those, at Γ. Spin–orbit coupling and zero-point motion are left out. Charged cells have Kumagai and Oba's correction, and vertical levels that of Gake et al., both in our own code, with the film's dielectric constants from perturbation theory in r²SCAN, at Γ in one to three of its cells. A carrier that is trapped away from the defect gets a point charge of its own, even in a neutral cell. Where such a neutral has one pair and no spin, the defect's point charge is shifted by the dipole of the ions' moves. With a distant carrier the correction is rough, and can be off by more than the error stated below.", "known_error": "In our tests, mostly on vacancies, H and main-group guests in oxides and nitrides, a site's thermodynamic level in HSE06 moved by 0.05 eV in VASP at the same structures (root mean square), by 0.2 in a cell four times as large, and by 0.2 with 60% more starts, which moved a mean of six sites by 0.1. Most hardly moved, and a few by 1 eV or more. Those starts moved HSE06's vertical levels by 0.4 eV, and formation energies in both HSE06 and r²SCAN by 0.2, apart from two sites in Si₃N₄. Where we compared them, HSE06's gaps of such cells lay from about 1.5 eV under measured ones (SiO₂ and AlN) to about 1 over (Nb₂O₅), so whether a level near an edge is in a real film's gap isn't settled.", "check_against_measurements": "In HSE06, eleven vertical levels in amorphous oxides were 0.9 eV from measured absorption, photoemission and detrapping energies (root mean square), which misses our bar of 0.6, though an absorption also has the attraction that these leave out. The error in a change was 1.2 eV, against 2.1 for predicting none. HSE06's thermodynamic levels in two silicate glasses failed against redox potentials in melts: under 80% of pairs were in order, and changes were worse than predicting none. A melt compensates each charge and these cells don't, and the errors follow the defect's charge, by about 1 eV for each unit.", "warnings": ["Some of these results are doubtful; see the notes after them."], "definitions": "A level is the Fermi level at which two relaxed charges are equal in energy, whatever barrier lies between them. A vertical level keeps the atoms of its first charge, and has no attraction between electron and hole. Each method's edges are its own highest filled and lowest empty levels of the same cell with nothing added. They can be tail states, and they and the film's own traps can lie on the miscoordinated atoms that a fast quench leaves. U is the level at which a charge gains an electron less that at which it loses one. It is given only at sites where every carrier is on or beside the defect, so its mean needn't be the difference of the mean levels. A carrier counts as spread if under about half of it lies in a sphere of 15 atoms' volume. So small a cell can't hold a shallow, hydrogen-like state. A state with no unpaired electron is spin-restricted. Each method has its own state of each charge, which is the lowest that it found before any correction, except that one with a spread carrier has to be 0.7 eV lower to count, and one with a carrier trapped elsewhere 0.5 eV. Charges that weren't tried can be lower, as the film itself can trap further carriers. A bond is any contact within 0.45 Å of the covalent radii's sum that no third atom bridges at over 80°. But two cations, or two anions, that have two N or O neighbours in common count as bonded only if they share a filled orbital near the gap. Formation energies have the Fermi level at the method's own valence edge, and exchange atoms with H₂ molecules. They leave out what the glass itself gained, where undoing the defect shows a gain. An atom's spin or share is that in its Voronoi cell. Where a state lists contacts between the film's cations, two that have an N or O neighbour in common appear only if they share a filled orbital near the gap. A real bond can be missing from that list.", "charges_tried": ["+1", "0", "−1"], "site": "1 of 6", "place_angstrom": [2.2, 1.47, 5.54], "the_host_cells_atoms_by_number_of_bonds_in_r2scan": {"Nb": {"5": 5, "6": 20, "7": 5}, "O": {"2": 46, "3": 28, "4": 1}}, "structure_before_relaxing_made_from_the_r2scan_host": {"lattice_angstrom": [[11.512, -0.015, 0.574], [-0.01, 10.748, 0.64], [0.573, 0.649, 11.351]], "positions_angstrom": {"Nb1": [6.66, 9.51, 2.52], "Nb2": [5.42, 9.87, 7.7], "Nb3": [1.35, 2.4, 8.86], "Nb4": [9.35, 10.82, 0.12], "Nb5": [4.85, 7.41, 5.69], "Nb6": [8.28, 1.23, 5.79], "Nb7": [1.37, 9.52, 9.82], "Nb8": [2.93, 7.28, 12.13], "Nb9": [1.31, 6.14, 6.34], "Nb10": [6.07, 6.37, 10.17], "Nb11": [9.18, 4.32, 4.48], "Nb12": [0.21, 3.39, 5.44], "Nb13": [8.45, 7.42, 4.72], "Nb14": [11.64, 7.8, 3.93], "Nb15": [4.45, 2.54, 7.27], "Nb16": [4.84, 9.69, 11.32], "Nb17": [7.38, 2.85, 9.11], "Nb18": [4.88, 6.33, 2.7], "Nb19": [8.22, 8.67, 9.58], "Nb20": [0.41, 5.66, 10.1], "Nb21": [8.89, 1.68, 2.22], "Nb22": [4.58, 11.41, 5.07], "Nb23": [0.83, 11.32, 3.8], "Nb24": [3.16, 1.67, 0.41], "Nb25": [9.33, 5.88, 8.01], "Nb26": [3.36, 6.82, 8.75], "Nb27": [10.09, 7.29, 0.98], "Nb28": [10.92, 9.35, 7.28], "Nb29": [5.66, 3.29, 1.01], "Nb30": [5.6, 3.68, 4.57], "O31": [0.55, 2.57, 7.08], "O32": [9.12, 7.92, 11.44], "O33": [4.17, 7.73, 4.01], "O34": [11.04, 6.0, 12.29], "O35": [8.21, 5.82, 3.73], "O36": [5.47, 10.42, 3.51], "O37": [7.19, 9.56, 8.24], "O38": [9.99, 12.15, 1.37], "O39": [10.49, 0.82, -1.7], "O40": [3.96, 7.71, 1.37], "O41": [9.75, 2.8, 5.75], "O42": [4.13, 2.53, 5.24], "O43": [11.93, 7.79, 10.79], "O44": [4.77, 5.55, 8.98], "O45": [2.79, 2.76, 10.28], "O46": [1.93, 0.61, 9.08], "O47": [2.37, 6.08, 10.71], "O48": [7.7, 6.59, 9.14], "O49": [9.35, 10.58, 6.9], "O50": [2.84, 3.19, 7.82], "O51": [5.41, 2.15, 3.33], "O52": [1.75, 4.51, 5.46], "O53": [2.94, 11.13, 4.53], "O54": [3.98, 11.17, 11.95], "O55": [4.82, 10.13, 9.47], "O56": [0.87, 9.41, 3.04], "O57": [3.27, 6.6, 6.67], "O58": [9.48, 3.37, 2.92], "O59": [10.19, 8.12, 5.31], "O60": [9.85, 7.58, 2.89], "O61": [4.17, 11.39, 7.31], "O62": [8.54, 4.27, 8.42], "O63": [0.89, 2.18, 4.26], "O64": [4.3, 7.54, 10.4], "O65": [8.35, 1.92, 10.3], "O66": [7.4, 3.32, 4.95], "O67": [10.93, 4.8, 4.67], "O68": [11.14, 9.9, 11.85], "O69": [8.16, 10.55, 1.92], "O70": [0.44, 10.28, 5.51], "O71": [10.45, 5.92, 9.6], "O72": [6.74, 7.34, 5.71], "O73": [7.89, 1.93, 7.56], "O74": [4.99, 5.6, 4.65], "O75": [9.43, 8.01, 8.16], "O76": [6.58, 8.27, 10.51], "O77": [-0.81, 0.88, 2.57], "O78": [0.7, 6.99, 1.65], "O79": [1.66, 5.92, 8.36], "O80": [6.46, 0.56, 5.78], "O81": [6.72, 4.38, 10.44], "O82": [8.93, 10.21, 10.26], "O83": [5.55, 2.26, 8.82], "O84": [5.95, 6.1, 12.02], "O85": [4.77, 9.42, 5.85], "O86": [6.32, 7.53, 2.49], "O87": [0.52, 3.81, 9.87], "O88": [3.72, 3.36, 1.14], "O89": [3.06, 5.69, 2.24], "O90": [11.55, 9.89, 8.91], "O91": [4.96, 7.95, 7.81], "O92": [5.75, 4.5, 2.75], "O93": [1.84, 1.26, 1.68], "O94": [11.93, 7.75, 7.34], "O95": [2.58, 9.11, 11.28], "O96": [8.25, 1.01, 3.88], "O97": [8.87, 5.9, 6.17], "O98": [5.19, 1.59, 0.39], "O99": [5.5, 3.93, 6.63], "O100": [2.48, 8.59, 8.67], "O101": [11.13, 5.18, 7.26], "O102": [6.44, 10.24, 12.13], "O103": [7.82, 9.0, 4.05], "O104": [1.27, 6.96, 4.52], "O105": [7.43, 2.61, 1.48], "H106": [2.2, 1.47, 5.54]}}, "gap_in_hse06_ev": 4.23, "gap_in_r2scan_ev": 3.12, "levels": [{"charges": "+1/0", "above_valence_edge_in_hse06_ev": 3.85, "below_conduction_edge_in_hse06_ev": 0.39, "above_valence_edge_in_r2scan_ev": 3.01, "notes_on_hse06": ["Here a carrier lies mainly on the film's atoms beyond the defect's first neighbours at charge 0, in a trap that the film has anyway or that the defect made."]}, {"charges": "0/−1", "above_valence_edge_in_hse06_ev": 3.95, "below_conduction_edge_in_hse06_ev": 0.28, "notes_on_hse06": ["Here a carrier lies mainly on the film's atoms beyond the defect's first neighbours at charge 0 and −1, in a trap that the film has anyway or that the defect made."]}], "states_in_hse06": [{"charge": "+1", "unpaired_electrons": 0, "carriers": "on or beside the defect", "lowest_of_the_charges_tried_at_fermi_levels": "below 3.85 eV", "formation_energy_in_hse06_ev": -4.13, "formation_energy_in_r2scan_ev": -3.28, "correction_included_in_hse06_ev": 0.06, "bonds_of_the_added_H": "O at 0.98 Å", "unpaired_electrons_tried_in_either_method": [0], "starts": {"HSE06": 1, "r²SCAN": 28}, "largest_force_ev_per_angstrom": 0.025, "relaxed_positions_of_atoms_that_moved_over_0.15_angstrom": {"Nb24": [3.1, 1.51, 0.4], "Nb26": [3.48, 6.92, 8.57], "O47": [2.25, 5.91, 11.0], "O57": [3.27, 6.68, 6.53], "O79": [1.8, 6.0, 8.37], "O88": [3.66, 3.27, 1.31], "H106": [3.19, 4.02, 1.73]}}, {"charge": "0", "unpaired_electrons": 1, "carriers": "some trapped elsewhere in the film", "lowest_of_the_charges_tried_at_fermi_levels": "above 3.85 eV and below 3.95 eV", "formation_energy_in_hse06_ev": -0.28, "formation_energy_in_r2scan_ev": -0.27, "correction_included_in_hse06_ev": 0.02, "bonds_of_the_added_H": "O at 0.98 Å", "atoms_with_most_spin": [{"atom": "Nb7", "spin": 0.6, "from_the_added_atom_angstrom": 6.3, "bonds": "O at 1.91, O at 1.92, O at 1.99, O at 2.02, O at 2.09, O at 2.35 Å"}, {"atom": "Nb26", "spin": 0.11, "from_the_added_atom_angstrom": 4.9, "bonds": "O at 1.86, O at 1.97, O at 1.98, O at 2.06, O at 2.11, O at 2.15, O at 2.33 Å"}], "unpaired_electrons_tried_in_either_method": [1], "starts": {"HSE06": 5, "r²SCAN": 50}, "largest_force_ev_per_angstrom": 0.044, "relaxed_positions_of_atoms_that_moved_over_0.15_angstrom": {"Nb24": [3.12, 1.51, 0.39], "O88": [3.67, 3.3, 1.28], "H106": [3.21, 4.06, 1.7]}}, {"charge": "−1", "unpaired_electrons": 2, "carriers": "some trapped elsewhere in the film", "lowest_of_the_charges_tried_at_fermi_levels": "above 3.95 eV", "formation_energy_in_hse06_ev": 3.66, "correction_included_in_hse06_ev": 0.04, "bonds_of_the_added_H": "O at 0.98 Å", "atoms_with_most_spin": [{"atom": "Nb7", "spin": 0.69, "from_the_added_atom_angstrom": 6.4, "bonds": "O at 1.85, O at 1.95, O at 2.02, O at 2.04, O at 2.10, O at 2.31 Å"}, {"atom": "Nb3", "spin": 0.49, "from_the_added_atom_angstrom": 5.4, "bonds": "O at 1.92, O at 1.93, O at 1.98, O at 2.02, O at 2.05, O at 2.13 Å"}, {"atom": "Nb20", "spin": 0.11, "from_the_added_atom_angstrom": 4.6, "bonds": "O at 1.83, O at 1.86, O at 1.87, O at 2.10, O at 2.12, O at 2.16 Å"}, {"atom": "Nb26", "spin": 0.11, "from_the_added_atom_angstrom": 4.9, "bonds": "O at 1.84, O at 1.97, O at 2.00, O at 2.06, O at 2.11, O at 2.16, O at 2.34 Å"}], "other_minima": [{"uncorrected_energy_over_this_in_hse06_ev": 0.35, "unpaired_electrons": 0, "carriers": "some spread over the cell"}, {"uncorrected_energy_over_this_in_hse06_ev": 1.18, "unpaired_electrons": 0, "carriers": "on or beside the defect"}], "unpaired_electrons_tried_in_either_method": [0, 2], "starts": {"HSE06": 4, "r²SCAN": 31}, "largest_force_ev_per_angstrom": 0.041, "relaxed_positions_of_atoms_that_moved_over_0.15_angstrom": {"Nb24": [3.13, 1.51, 0.4], "O46": [1.82, 0.63, 9.23], "O88": [3.68, 3.28, 1.32], "H106": [3.23, 4.05, 1.72]}}], "notes_on_the_results": {"warnings": ["A later check found that this learned potential's quench tends to leave Nb₂O₅ too open. We haven't tested how that affects the defects."]}}